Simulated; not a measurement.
{"formula": "LaY3Ti4O12", "space_group": "Pm", "property": "refractive index and optical absorption", "method": {"name": "r²SCAN+U by independent particles, moved to HSE06's gap, without excitons, local fields, phonons or spin–orbit coupling", "program": "dft", "known_error": "We have no test on magnets, and in our tests on 54 other crystals with direct gaps over 1.2 eV, it missed the refractive index measured below the gap by 3% on average."}, "notes": ["In a magnet one shift for all transitions is crude, and those within an ion's own shell, which colour many such crystals, are missing. r²SCAN+U misplaces the f levels of La, so the transitions from or to them are unreliable.", "HSE06 can hold up moments and open a false gap in a compound that is really a metal, as many with one d electron or a mixed valence are.", "The onsets share the error of HSE06's gap. In our tests on seven magnetic oxides of Ti or V, HSE06's gap was 0.9 to 2.2 eV wider than the measured one.", "The remaining notes are on the crystal's structure and ground state.", "r²SCAN+U can choose the wrong magnetic order, or give one to a crystal that really has none.", "A U can give moments to a compound with one d electron that really has none, as it does the metal SrVO₃, and VO₂, whose ions really pair."], "caution": "Some of these results are doubtful; see the notes after them.", "values": {"refractive_index_at_long_wavelengths": 2.23, "electronic_permittivity": 4.98, "refractive_index_at_589_nm": 2.47, "refractive_index_at_589_nm_by_polarisation": {"along b": 2.33, "at 42° from a": 2.5, "at 42° from c": 2.59}, "birefringence_at_long_wavelengths": 0.097, "birefringence_at_589_nm": 0.267, "abbe_number": null, "onset_of_direct_absorption_at_1_per_μm_eV": 2.33, "onset_above_band_gap_eV": 0.26, "onset_of_direct_absorption_at_10_per_μm_eV": 2.49, "direct_absorption_at_589_nm_per_μm": 0.033, "efficiency_of_an_ideal_solar_cell_0.5_μm_thick_by_direct_absorption_percent": 14.6}, "structure": {"cell": {"a": 5.4, "b": 7.679, "c": 5.739, "beta": 90.07}, "sites": [["La", "1a", 0.0008, 0, 0.0023], ["Y", "1a", 0.4608, 0, 0.4928], ["Y", "1b", 0.5015, 0.5, 0.6359], ["Y", "1b", 0.9574, 0.5, 0.1442], ["Ti", "2c", 0.4797, 0.2554, 0.0654], ["Ti", "2c", 0.984, 0.2526, 0.5677], ["O", "1a", 0.5758, 0, 0.1068], ["O", "1a", 0.8625, 0, 0.5871], ["O", "1b", 0.103, 0.5, 0.5274], ["O", "1b", 0.3534, 0.5, 0.0197], ["O", "2c", 0.1822, 0.2031, 0.2673], ["O", "2c", 0.2984, 0.1979, 0.7487], ["O", "2c", 0.6796, 0.311, 0.3721], ["O", "2c", 0.7877, 0.3105, 0.8758]], "relaxed_in": "r²SCAN+U (U = 1.4 eV on Ti)", "starting_structure": "a calculated one from the Materials Project"}, "ground_state": {"method": "r²SCAN+U", "program": "dft", "energy_above_hull_meV_per_atom": 10, "magnetic_order": "ferromagnetic"}, "notes_on_the_results": {"notes": ["Every transition is moved up by 0.94 eV, which makes the least direct gap 2.10 eV, as in HSE06. The band gap in HSE06 is 2.07 eV, and without phonons nothing is absorbed between the two.", "The transition across r²SCAN+U's least direct gap, at Γ, is forbidden or nearly so: its Kane energy 2|p|²/m is under 0.01 eV. No transition at that point up to 3.0 eV higher has a mean Kane energy of 1 eV.", "Some polarisation reaches 1 per μm at 2.31 eV, and at 2.42 eV all of them do, a spread of 0.11 eV. The first polarisation lies at 27° from a and the last along b, 90° apart.", "Up to 9 eV, the mean ε₂, smoothed by 0.1 eV, has peaks of 4.0 at 2.8 eV and 1.1 at 4.5 eV.", "Light of 589 nm lies above the direct gap, so the index there is the real part of a complex one, which we haven't tested and which can change fast with the wavelength. The mean index rises by 0.3468 from 656 to 486 nm, for an Abbe number of 4.3, which doesn't count, since the crystal absorbs at or near those wavelengths.", "Sunlight (AM1.5G) offers 13.1 mA/cm² above the band gap of 2.07 eV, of which a film 500 nm thick on a mirror, with no reflection at its front, absorbs 9.0. With only the radiative loss of a perfect absorber with that gap, a film's efficiency would be 14.6%."]}, "run_times": {"this_property": ["HSE06 single point with band energies (20 atoms, 36 k-points, bands at 7 k-points, spin-polarised): 87 s on 16 vCPUs (AMD EPYC).", "r²SCAN+U single point with independent-particle optics (20 atoms, 200 k-points, 100-point k-mesh for the optics, 186 bands, k·p interpolation between the k-points, spin-polarised): 95 s on 16 vCPUs (AMD EPYC).", "r²SCAN+U single point with independent-particle optics (20 atoms, 200 k-points, 1 k-point for the optics, 73 empty bands, spin-polarised): 2.0 min on 16 vCPUs (AMD EPYC).", "Together these used 80 vCPU-minutes."]}}